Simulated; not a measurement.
{"material": "amorphous Sb₂₆Ge₂₀Se₅₄", "nominal_atomic_percent": {"Ge": 20.0, "Sb": 26.0, "Se": 54.0}, "how_its_cells_were_made": "A learned potential (a NEP) cooled 6 melts of about 100 atoms (starting temperature 1200 K) at 0.7 K/ps, under 0.3 GPa, and another, PET-MAD, annealed them. VASP, in r²SCAN+rVV10 without spin, then relaxed each glass's atoms and volume at 0 K. The melts were cooled under a load, which was chosen to bring six trial glasses near their measured densities. So fast a quench leaves more disorder than a real glass has, and the composition may really crystallise or unmix.", "cell": "Number 6 of 6. One cell's values scatter about the glass's.", "atoms_in_the_cell": {"Ge": 20, "Sb": 26, "Se": 54}, "structure": {"method": "A learned potential's quench, last relaxed in r²SCAN+rVV10 by our DFT code.", "cubic_cell_side_angstrom": 14.343, "positions_angstrom": {"Ge": [[12.46, 2.73, 13.84], [12.83, 6.24, 10.93], [3.67, 2.49, 11.72], [12.9, 12.55, 1.77], [9.88, 13.27, 14.15], [1.06, 12.09, 8.19], [4.82, 2.71, 0.83], [2.94, 8.87, 14.05], [11.83, 14.05, 8.05], [10.66, 6.69, 14.1], [7.7, 10.52, 3.56], [8.79, 4.51, 8.81], [9.58, 12.78, 10.53], [3.85, 0.31, 8.99], [11.18, 4.81, 6.47], [12.68, 11.73, 5.53], [12.49, 13.38, 11.76], [7.1, 6.69, 6.74], [13.98, 7.95, 8.34], [7.77, 3.75, 5.31]], "Sb": [[3.66, 0.67, 4.27], [2.28, 12.88, 13.14], [9.79, 2.6, 0.12], [3.2, 10.05, 2.77], [2.75, 6.08, 2.37], [0.67, 1.24, 6.73], [6.38, 0.89, 9.68], [1.59, 4.15, 9.03], [6.46, 12.76, 2.87], [3.02, 8.62, 6.2], [6.46, 10.81, 8.94], [1.51, 0.65, 0.61], [8.16, 14.27, 4.7], [4.75, 12.5, 5.19], [2.45, 9.44, 11.57], [9.44, 9.73, 0.51], [11.72, 2.83, 10.07], [2.66, 4.81, 6.38], [11.09, 9.06, 3.49], [6.18, 7.46, 13.63], [4.71, 7.53, 11.0], [13.93, 9.37, 12.5], [12.06, 3.34, 3.26], [9.61, 10.87, 6.82], [7.93, 4.22, 11.83], [0.95, 14.04, 4.35]], "Se": [[9.88, 6.41, 7.6], [13.58, 3.56, 11.81], [2.7, 3.16, 13.76], [0.93, 11.69, 5.61], [1.28, 8.91, 1.42], [13.24, 0.47, 13.72], [4.6, 10.37, 0.63], [6.95, 12.86, 10.64], [12.87, 3.97, 7.98], [8.04, 11.77, 14.06], [0.77, 3.25, 5.12], [9.62, 0.34, 12.25], [6.82, 2.04, 3.95], [10.38, 4.88, 12.42], [12.24, 5.65, 4.53], [3.97, 4.24, 10.16], [1.16, 6.88, 5.66], [6.69, 4.12, 7.42], [2.29, 0.8, 10.77], [3.57, 6.54, 14.21], [7.48, 9.55, 5.74], [9.93, 2.85, 5.9], [7.52, 5.88, 4.4], [13.28, 6.88, 13.32], [3.49, 1.73, 7.14], [7.53, 6.17, 10.21], [9.94, 11.39, 3.4], [9.02, 8.21, 12.8], [12.65, 8.96, 10.29], [7.63, 8.65, 2.1], [11.61, 9.22, 6.11], [9.58, 0.11, 8.63], [13.25, 0.72, 9.73], [4.04, 0.27, 1.59], [12.22, 11.73, 8.19], [4.4, 7.79, 3.53], [12.36, 0.51, 5.94], [9.96, 0.39, 1.67], [3.59, 12.39, 8.43], [9.91, 4.22, 2.09], [6.83, 4.98, 14.02], [4.16, 3.98, 2.87], [0.96, 6.51, 10.02], [5.77, 1.5, 12.17], [13.68, 3.84, 1.23], [1.56, 9.6, 8.44], [6.64, 13.5, 6.73], [13.27, 10.28, 2.98], [0.39, 12.26, 11.49], [11.75, 11.72, 13.98], [1.1, 12.33, 1.2], [8.88, 9.83, 9.08], [5.85, 9.85, 11.28], [4.42, 7.01, 7.56]]}}, "density": {"method": "The volume that VASP's r²SCAN+rVV10 gave after the learned potential's quench.", "known_error": "It was about 4% under the measured density in 32 chalcogenide glasses and films.", "g_per_cm3": 5.0}, "thermal_conductivity": {"method": "Calculated by the harmonic theory of Allen and Feldman, in r²SCAN+rVV10 without spin, by our plane-wave PAW DFT code. That relaxed the cell's atoms again at its volume, to 0.003 eV/Å, and found its force constants by perturbation theory, at 300 eV and Γ. They were interpolated to 4×4×4 wavevectors, with the long-ranged forces of the Born charges. A mode's diffusivity sums its couplings to the others by the heat flux, and we gave that sum's delta function a Gaussian's standard deviation of 0.36 meV, which is four spacings of the lower half of the modes. The modes have Bose–Einstein statistics, and the structure is frozen at every temperature. Anharmonicity, the long free paths of sound waves, any electrons' heat and a film's interfaces are left out.", "known_error": "It usually reads low, and it failed its check on changes. For about 35 chalcogenide glasses and films at room temperature, it gave a median of about 0.75 of the measured value, and 0.6 to 1.15 for eight in ten. Most bulk selenides read about 0.7, as did Ge₂Sb₂Te₅, the best-measured film, while one laboratory's films and two Te-rich glasses mostly read high. It followed the changes among bulk Ge–Ga–Se glasses, but among like tellurides it did worse than assuming none. Other temperatures are unchecked, and many such glasses soften or crystallise below 600 K.", "at_300_k_w_per_m_k": 0.167, "along_x_y_and_z_at_300_k_w_per_m_k": [0.157, 0.162, 0.181], "by_temperature_w_per_m_k": {"100 K": 0.151, "150 K": 0.16, "200 K": 0.164, "250 K": 0.166, "300 K": 0.167, "400 K": 0.168, "500 K": 0.168, "600 K": 0.169}}, "dielectric_response": {"method": "Perturbation theory in r²SCAN+rVV10 by our DFT code, on one shifted k-point, with the ions' part from the harmonic modes at Γ. One soft mode can dominate that part in a cell.", "known_error": "These weren't checked against measurements, and defect levels in a quenched cell's gap can inflate them. In 99 chalcogenide cells the electronic constant was a median 6% above that of a method in VASP, and the static one 9%.", "electronic_dielectric_constant": 10.7, "static_dielectric_constant": 23.8, "mean_born_charges_e": {"Ge": 2.44, "Sb": 2.36, "Se": -2.04}}, "run_times": ["r²SCAN+rVV10 relaxation, perturbation theory with a field and Allen–Feldman sums in our DFT code (100 atoms): 1,254 s on 16 vCPUs (AMD EPYC)."]}